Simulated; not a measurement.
{"formula": "SrSc2O4", "space_group": "C2/c", "property": "effective masses", "method": {"name": "r²SCAN without spin–orbit coupling or phonons, as the bare bands' conductivity masses, averaged over each edge's carriers at 300 K", "program": "The DFT code and BoltzTraP2 26.3.1"}, "notes": ["A carrier's mass is the harmonic mean over directions.", "The distance to the next band is the least at one k-point, among the states within 0.1 eV of the edge.", "Coordinates of k are in the reciprocal axes of the conventional cell.", "The remaining notes are on the crystal's structure and ground state.", "The gap in r²SCAN is typically 20 to 30% too narrow, by our tests."], "caution": "Some of these results are doubtful; see the notes after them.", "structure": {"cell": {"a": 9.683, "b": 5.715, "c": 20.298, "beta": 90.32}, "sites": [["Sr", "4e", 0, 0.3787, 0.25], ["Sr", "8f", 0.1645, 0.1195, 0.6453], ["Sc", "8f", 0.0035, 0.3738, 0.4297], ["Sc", "8f", 0.1642, 0.1251, 0.947], ["Sc", "8f", 0.1688, 0.1229, 0.8054], ["O", "4a", 0, 0, 0], ["O", "4e", 0, 0.9498, 0.25], ["O", "8f", 0.0536, 0.336, 0.8756], ["O", "8f", 0.1242, 0.1467, 0.3796], ["O", "8f", 0.1521, 0.45, 0.9974], ["O", "8f", 0.1687, 0.3072, 0.1252], ["O", "8f", 0.2172, 0.3998, 0.7487]], "relaxed_in": "r²SCAN", "starting_structure": "a calculated one from the Alexandria database"}, "values": {"electron_mass_mₑ": 3.5, "electron_masses_by_direction_mₑ": {"at 5° from the normal to the ab plane": 2.5, "along b": 2.7, "at 5° from a": 11}, "electron_density_of_states_mass_mₑ": 5.4, "effective_density_of_conduction_states_at_300_K_per_cm3": 3.1e+20, "conduction_bottom_at": "near k = (0.04, 0.39, 0.01)", "distance_to_the_next_conduction_band_eV": 0.0, "hole_mass_mₑ": 3.0, "hole_masses_by_direction_mₑ": {"along a": 1.7, "along b": 3.0, "along c": 18}, "hole_density_of_states_mass_mₑ": 6.5, "effective_density_of_valence_states_at_300_K_per_cm3": 4.2e+20, "valence_top_at": "zone-boundary point k = (0.5, 0.5, −0.5)", "distance_to_the_next_valence_band_eV": 0.0}, "ground_state": {"method": "r²SCAN", "program": "dft", "energy_above_hull_meV_per_atom": 29, "magnetic_order": "none"}, "notes_on_the_results": {"notes": ["The remaining notes are on the crystal's structure and ground state.", "The crystal lies 29 meV per atom above another structure of this formula, one from the Materials Project in space group Pnma."], "on_the_method": {"known_error": "We have no test on bands as narrow as its electrons' and holes', whose masses depend strongly on the functional, and whose real carriers often hop as small polarons."}}, "run_times": {"this_property": ["r²SCAN single point with band energies, 6 runs (42 atoms, 16 k-points): from 20 s (bands at 32 k-points) to 2.2 min (bands at 320 k-points) on 16 vCPUs (AMD EPYC), summing to 9.0 min.", "r²SCAN single point with band energies (42 atoms, 16 k-points, bands at 1 k-point): 22 s on 4 vCPUs (AMD EPYC).", "BoltzTraP2, band interpolation and Boltzmann transport (42 atoms, 22 bands, 703 irreducible k-points): 19 s on 4 vCPUs (Intel Xeon).", "Together these used 2.4 vCPU-hours."]}}